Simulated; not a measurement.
{"formula": "Y2NiPtO6", "space_group": "P2_1/c", "property": "Bader charges", "method": {"name": "r²SCAN+U (U = 2.4 eV on Ni), with Bader's analysis of the density", "program": "our DFT code", "known_error": "In our tests on over 100 crystals, our DFT code's and VASP's mean charges of an element differed by 0.01 e in the median, and by about 0.3 e at most, in perchlorates, where our DFT code's match a calculation with all the electrons."}, "notes": ["A Bader charge is not an oxidation state: in a salt it's usually smaller, and in an alloy it also counts how the atoms share the space.", "Our own script averages the atoms' charges, and gives any maximum of the density on a bond between two like atoms of a non-metal or metalloid to those atoms.", "The values leave out spin–orbit coupling.", "The remaining notes are on the crystal's structure and ground state.", "In our tests on oxides of divalent Mn or Ni, the gap in r²SCAN with a U was mostly too narrow, by up to 1.8 eV.", "r²SCAN+U can choose the wrong magnetic order, or give one to a crystal that really has none."], "values": {"mean_charges_e": {"Y": 2.25, "Ni": 1.33, "Pt": 1.51, "O": -1.22}, "mean_basin_volumes_Å3": {"Y": 11.9, "Ni": 8.5, "Pt": 12.2, "O": 11.6}}, "structure": {"cell": {"a": 5.278, "b": 5.7, "c": 9.252, "beta": 124.73}, "sites": [["Y", "4e", 0.2736, 0.078, 0.7495], ["Ni", "2a", 0, 0, 0], ["Pt", "2d", 0.5, 0, 0.5], ["O", "4e", 0.1276, 0.047, 0.2513], ["O", "4e", 0.2456, 0.6907, 0.0594], ["O", "4e", 0.3799, 0.1956, 0.0607]], "relaxed_in": "r²SCAN+U (U = 2.4 eV on Ni)", "starting_structure": "a calculated one from the Alexandria database"}, "ground_state": {"method": "r²SCAN+U", "program": "our DFT code", "energy_above_hull_meV_per_atom": 23, "magnetic_order": "ferromagnetic"}, "run_times": {"this_property": ["Our DFT code, r²SCAN+U single point with Bader charges (20 atoms, 192 k-points, spin-polarised): 50 s on 16 vCPUs (AMD EPYC)."]}}